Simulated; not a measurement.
{"formula": "C3H4N4", "space_group": "P2_1/c", "property": "spin–orbit splittings at the band edges", "method": {"name": "r²SCAN with spin–orbit coupling", "program": "dft", "known_error": "In our tests on 11 semiconductors with no atom heavier than tellurium, r²SCAN's split-off energies were typically 5% under the measured ones (in Carrier and Wei, arXiv:cond-mat/0403409), while its gaps are usually too narrow, and its spin splittings have had only one test against measurement (Sakano et al., arXiv:1205.3005)."}, "notes": ["The bands, and so the gap, were made self-consistent with spin–orbit coupling, with no atom moved.", "The crystal has an inversion, which with time reversal keeps every level twofold, so no band's spins are split.", "Coordinates of k are in the reciprocal axes of the conventional cell.", "The remaining notes are on the crystal's structure and ground state.", "In a crystal of molecules, the gap in r²SCAN+rVV10 was typically 35 to 45% narrower than by G₀W₀ in our tests."], "structure": {"cell": {"a": 5.036, "b": 13.555, "c": 7.064, "beta": 123.6}, "sites": [["C", "4e", -0.0239, 0.1817, 0.1809], ["C", "4e", 0.1492, 0.0989, 0.9914], ["C", "4e", 0.2607, 0.1566, 0.3848], ["H", "4e", 0.1154, 0.5788, 0.8509], ["H", "4e", 0.2012, 0.7265, 0.3175], ["H", "4e", 0.2679, 0.0214, 0.8017], ["H", "4e", 0.3154, 0.1773, 0.551], ["N", "4e", 0.0829, 0.6539, 0.5173], ["N", "4e", 0.1033, 0.0675, 0.7971], ["N", "4e", 0.4302, 0.0748, 0.1864], ["N", "4e", 0.4809, 0.1049, 0.381]], "relaxed_in": "r²SCAN+rVV10", "starting_structure": "a measured one from the Crystallography Open Database"}, "values": {"r²SCAN_gap_without_the_coupling_eV": 2.36, "r²SCAN_gap_with_the_coupling_eV": 2.36, "valence_top_at": "zone-boundary point k = (0.5, 0, 0)", "conduction_bottom_at": "zone-boundary point k = (0.5, 0, 0)", "valence_spin_splitting_meV": 0, "valence_spin_splitting_coefficient_α_eV_Å": 0, "conduction_spin_splitting_meV": 0, "conduction_spin_splitting_coefficient_α_eV_Å": 0}, "ground_state": {"method": "r²SCAN+rVV10", "program": "dft", "energy_above_hull_meV_per_atom": 246, "magnetic_order": "none"}, "notes_on_the_results": {"notes": ["Without the coupling, neither edge is a threefold level that lies clear of the other bands, so no split-off energy is given.", "The remaining notes are on the crystal's structure and ground state.", "Its volume ends 9% smaller than in the measured structure from which it began. The calculation leaves out thermal and zero-point expansion."]}, "run_times": {"this_property": ["r²SCAN single point (44 atoms, 24 k-points): 19 s on 4 vCPUs (Intel Xeon).", "r²SCAN single point (44 atoms, 108 k-points): 31 s on 16 vCPUs (Intel Xeon).", "r²SCAN single point with band energies, 2 runs (44 atoms, 24 k-points): 9 s (bands at 5 k-points) and 16 s (bands at 64 k-points) on 16 vCPUs (Intel Xeon).", "r²SCAN+SOC single point with band energies (44 atoms, 24 k-points, with a search for the band edges over many further k-points): 27 s on 16 vCPUs (Intel Xeon).", "Together these used 23 vCPU-minutes."]}}